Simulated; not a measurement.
{"material": "amorphous Al₆₈Hf₁₉Si₁₃ oxide", "family": "amorphous high-κ oxides", "design": {"base": "Al", "second": "Hf", "second_percent": 19, "third": "Si", "third_percent": 13, "fourth": null, "fourth_percent": 0, "nitrogen": 0}, "nominal_atomic_percent": {"Al": 25.56, "Hf": 7.14, "O": 62.41, "Si": 4.89}, "method": "One cell of this glass, which learned potentials quenched from the melt and DFT then relaxed. One cell's values scatter about the glass's. Springs kept the hot anions from pairing. So fast a quench leaves more disorder than a real glass has, and the composition may really crystallise or unmix. VASP then calculated the cells in r²SCAN+rVV10 at one k-point, without spin. A cell counts as relaxed if no force is over 0.15 eV/Å. A learned potential proposes how the ions follow a strain or a field, and directions in which it slides are pinned. That can leave one cell's modulus a fifth too high. The moduli are Voigt's averages, an upper bound. Neighbours are counted within 1.32 times the cation's usual distance to its three nearest anions, and their means are over the cations. The mean bond length averages each kind of bond's median. The formation energy is from the elements' crystals and molecules, whose runs had their own cutoff and k-meshes, with no correction. The electrons' responses are plain r²SCAN's. The spectrum is of independent electrons on a finer mesh, with the empty bands raised by HSE06's shift. Tauc's line is fitted where α is 30,000 to 200,000 per cm, and no gap is given where it ends well below the cells' lowest transitions. The index is at 633 nm, from ε∞ in a finite field, with that spectrum's dispersion.", "check_against_measurements": {"summary": "Against measurements on dense films and bulk glasses of oxides and oxynitrides, this method's mean error, and its root-mean-square error in a change, were: density 1% low and 5% (45 cases); Young's modulus 18% low and 21% (29 cases); index 1% high and 3% (34 cases); dielectric constant κ 3% low and 37% (76 cases); Tauc gap 13% low and 23% (31 cases, and 1 with no value). Over amorphous materials of all sorts, they were 1% high and 2% for 50 bond lengths, and 1% high and 13% for 53 coordination numbers. No formation energy or thermal conductivity was compared.", "properties": {"density": {"bar": "met", "least_change_taken_as_resolved": "12%"}, "Young's modulus": {"bar": "missed, with an error in a change of 21% (23% among films), against a bar of 11% and 64% for predicting no change", "least_change_taken_as_resolved": "26%"}, "refractive index": {"bar": "missed, with an error in a change of 4.1% among films, against a bar of 3.5% and 19% for predicting no change", "least_change_taken_as_resolved": "7%"}, "dielectric constant κ": {"bar": "missed, with an error in a change of 37% (45% among films), against a bar of 15% and 90% for predicting no change", "least_change_taken_as_resolved": "57%"}, "Tauc gap": {"bar": "missed, with an error in a change of 23%, against a bar of 9% and 39% for predicting no change", "least_change_taken_as_resolved": "26%"}, "mean bond length": {"bar": "missed, with an error in a change of 2.7% among films, against a bar of 2% and 22% for predicting no change", "least_change_taken_as_resolved": "4%"}, "mean coordination number": {"bar": "missed, with an error in a change of 13% (15% among films), against a bar of 10% and 69% for predicting no change", "least_change_taken_as_resolved": "17%"}}}, "atoms_in_the_cell": {"Al": 26, "Hf": 7, "O": 63, "Si": 5}, "density_g_per_cm3": 4.405, "youngs_modulus_gpa": 132.61, "mean_coordination": 4.684, "mean_bond_length_angstrom": 1.856, "formation_energy_ev_per_atom": -3.272, "bulk_modulus_gpa": 101.178, "shear_modulus_gpa": 51.738, "failures": [], "structure_from_the_learned_potential": {"cubic_cell_side_angstrom": 10.548, "positions_angstrom": {"Al": [[2.502, 4.534, 7.43], [7.598, 8.651, 4.835], [0.248, 7.784, 5.695], [8.473, 0.034, 0.634], [2.029, 5.566, 1.16], [0.896, 0.135, 4.413], [5.635, 1.9, 0.5], [8.49, 1.298, 4.71], [5.684, 10.477, 5.094], [10.448, 2.621, 2.909], [8.343, 7.602, 1.971], [3.852, 0.237, 2.504], [1.692, 7.807, 3.071], [3.089, 8.419, 0.738], [0.234, 9.459, 1.54], [3.236, 6.962, 5.494], [9.465, 5.31, 4.222], [3.293, 0.158, 9.885], [6.419, 4.681, 5.63], [1.597, 4.87, 4.398], [5.526, 7.778, 7.043], [8.171, 6.354, 6.691], [5.906, 9.265, 10.093], [7.52, 2.712, 2.197], [9.516, 4.923, 1.257], [7.266, 10.338, 8.104]], "Hf": [[5.174, 7.597, 2.781], [4.627, 4.973, 10.254], [2.422, 7.246, 8.613], [5.09, 1.982, 7.743], [10.275, 4.482, 8.985], [1.84, 1.644, 7.731], [4.558, 3.892, 2.655]], "O": [[4.557, 6.852, 4.455], [3.187, 4.231, 1.072], [6.184, 3.525, 1.377], [3.59, 5.385, 8.553], [7.547, 10.384, 4.592], [2.556, 5.353, 5.841], [2.523, 0.694, 3.626], [4.555, 1.806, 2.0], [8.846, 7.677, 5.661], [6.379, 6.232, 6.658], [10.308, 0.351, 0.519], [4.478, 1.389, 5.226], [0.489, 5.142, 0.455], [3.271, 8.135, 2.493], [2.008, 1.455, 9.901], [7.219, 7.84, 3.279], [8.616, 6.524, 8.381], [6.051, 8.72, 5.669], [8.726, 9.624, 7.514], [8.783, 3.967, 7.799], [7.804, 7.289, 0.376], [0.103, 3.973, 3.976], [5.046, 5.794, 1.809], [9.017, 9.211, 1.696], [6.023, 8.752, 8.41], [1.801, 5.928, 2.918], [6.075, 0.41, 6.854], [2.957, 10.241, 1.081], [1.889, 7.904, 4.888], [5.029, 8.407, 0.75], [8.143, 5.111, 5.33], [1.065, 2.26, 1.708], [3.734, 7.604, 7.07], [5.458, 4.315, 4.288], [5.108, 0.374, 10.152], [9.186, 6.092, 2.572], [7.362, 1.292, 1.147], [0.02, 9.695, 5.642], [8.804, 1.826, 6.316], [2.812, 3.338, 4.056], [6.493, 3.312, 6.778], [0.594, 8.219, 7.465], [8.581, 4.936, 10.342], [1.101, 5.819, 8.283], [1.076, 3.48, 7.755], [9.136, 3.378, 1.962], [0.187, 6.106, 5.096], [7.552, 9.915, 9.905], [1.149, 8.021, 1.19], [2.823, 8.985, 9.542], [5.032, 9.872, 3.468], [2.979, 6.647, 0.05], [3.464, 3.039, 7.135], [3.55, 0.661, 8.128], [5.027, 2.98, 9.646], [0.723, 9.368, 3.21], [10.291, 2.717, 9.939], [10.085, 1.189, 3.845], [6.212, 5.843, 9.483], [1.715, 1.384, 5.69], [0.455, 0.296, 8.059], [7.574, 2.475, 3.87], [7.339, 1.668, 8.517]], "Si": [[0.684, 1.757, 0.244], [7.742, 6.212, 9.733], [7.949, 2.667, 7.365], [3.009, 1.842, 4.736], [10.293, 9.661, 7.293]]}}, "structure_relaxed_by_dft": {"cubic_cell_side_angstrom": 10.532, "positions_angstrom": {"Al": [[2.482, 4.533, 7.422], [7.59, 8.628, 4.837], [0.256, 7.768, 5.693], [8.47, 0.044, 0.637], [2.029, 5.556, 1.153], [0.895, 0.132, 4.415], [5.631, 1.892, 0.484], [8.476, 1.296, 4.705], [5.688, 10.458, 5.089], [10.426, 2.617, 2.907], [8.335, 7.595, 1.971], [3.849, 0.224, 2.5], [1.691, 7.793, 3.076], [3.076, 8.407, 0.74], [0.24, 9.444, 1.538], [3.246, 6.944, 5.489], [9.444, 5.302, 4.208], [3.29, 0.161, 9.866], [6.394, 4.684, 5.609], [1.59, 4.865, 4.393], [5.526, 7.764, 7.043], [8.169, 6.32, 6.689], [5.909, 9.244, 10.085], [7.496, 2.72, 2.185], [9.504, 4.915, 1.246], [7.259, 10.328, 8.102]], "Hf": [[5.17, 7.581, 2.766], [4.625, 4.945, 10.235], [2.425, 7.235, 8.602], [5.075, 1.969, 7.708], [10.258, 4.488, 8.965], [1.832, 1.644, 7.725], [4.527, 3.873, 2.642]], "O": [[4.562, 6.827, 4.443], [3.174, 4.211, 1.057], [6.159, 3.526, 1.353], [3.581, 5.369, 8.543], [7.549, 10.36, 4.595], [2.552, 5.344, 5.83], [2.525, 0.683, 3.626], [4.556, 1.793, 1.995], [8.837, 7.654, 5.657], [6.372, 6.218, 6.656], [10.309, 0.359, 0.53], [4.47, 1.379, 5.244], [0.491, 5.135, 0.439], [3.269, 8.139, 2.502], [2.019, 1.473, 9.886], [7.213, 7.827, 3.279], [8.606, 6.544, 8.378], [6.04, 8.702, 5.664], [8.71, 9.609, 7.503], [8.745, 4.004, 7.773], [7.77, 7.291, 0.383], [0.1, 3.965, 3.974], [5.028, 5.776, 1.8], [9.009, 9.202, 1.69], [6.02, 8.742, 8.403], [1.815, 5.917, 2.911], [6.081, 0.408, 6.844], [2.942, 10.229, 1.076], [1.899, 7.889, 4.891], [5.019, 8.396, 0.755], [8.12, 5.103, 5.306], [1.065, 2.282, 1.707], [3.741, 7.586, 7.063], [5.434, 4.289, 4.275], [5.102, 0.367, 10.134], [9.182, 6.086, 2.561], [7.351, 1.298, 1.14], [0.036, 9.675, 5.649], [8.791, 1.839, 6.306], [2.794, 3.329, 4.053], [6.472, 3.308, 6.75], [0.601, 8.197, 7.469], [8.558, 4.933, 10.326], [1.102, 5.806, 8.259], [1.056, 3.477, 7.736], [9.119, 3.376, 1.957], [0.189, 6.098, 5.079], [7.548, 9.91, 9.895], [1.155, 8.004, 1.183], [2.829, 8.972, 9.521], [5.038, 9.859, 3.466], [2.98, 6.638, 0.056], [3.438, 3.034, 7.122], [3.542, 0.651, 8.108], [5.014, 2.959, 9.613], [0.716, 9.343, 3.214], [10.266, 2.716, 9.912], [10.069, 1.185, 3.84], [6.197, 5.836, 9.459], [1.701, 1.372, 5.684], [0.458, 0.287, 8.076], [7.553, 2.462, 3.855], [7.321, 1.68, 8.508]], "Si": [[0.688, 1.769, 0.242], [7.725, 6.214, 9.72], [7.926, 2.682, 7.352], [3.0, 1.835, 4.74], [10.279, 9.64, 7.298]]}}, "run_times": ["melt and quench on the learned potential PET-MAD-S 1.6 (with VASP's single points, to correct its pressure), 6 runs (101 to 104 atoms): 3,765 to 6,571 s each on 4 vCPUs (AMD EPYC, Intel Xeon).", "r²SCAN+rVV10 relaxation in VASP, 6 runs (101 to 104 atoms): 248 to 556 s each on 16 vCPUs (AMD EPYC).", "r²SCAN response to a field in VASP, 4 runs (101 to 104 atoms): 737 to 932 s each on 16 vCPUs (AMD EPYC, Intel Xeon).", "r²SCAN+rVV10 force constants in VASP, 4 runs (101 to 104 atoms): 593 to 834 s each on 16 vCPUs (AMD EPYC).", "r²SCAN+rVV10 elastic constants in VASP, 6 runs (101 to 104 atoms): 801 to 1,403 s each on 16 vCPUs (AMD EPYC).", "HSE06 levels in VASP, 4 runs (101 to 104 atoms): 109 to 157 s each on 16 vCPUs (AMD EPYC).", "r²SCAN optical spectrum in VASP, 4 runs (101 to 104 atoms): 415 to 581 s each on 16 vCPUs (AMD EPYC)."]}